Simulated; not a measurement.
{"formula": "Rb2KPuCl6", "space_group": "P2_1/c", "property": "Bader charges", "method": {"name": "r²SCAN+U (U = 1 eV on Pu), with Bader's analysis of the density", "program": "our DFT code", "known_error": "In our tests on over 100 crystals, our DFT code's and VASP's mean charges of an element differed by 0.01 e in the median, and by about 0.3 e at most, in perchlorates, where our DFT code's match a calculation with all the electrons."}, "notes": ["A Bader charge is not an oxidation state: in a salt it's usually smaller, and in an alloy it also counts how the atoms share the space.", "Our own script averages the atoms' charges, and gives any maximum of the density on a bond between two like atoms of a non-metal or metalloid to those atoms.", "The values leave out spin–orbit coupling.", "The remaining notes are on the crystal's structure and ground state.", "With spin–orbit coupling a gap in r²SCAN+U is usually too narrow, so it needn't be nearer the real one than the gap without.", "r²SCAN+U can choose the wrong magnetic order, or give one to a crystal that really has none."], "caution": "The crystal's structure or ground state is in some doubt; see the notes after the results.", "values": {"mean_charges_e": {"Rb": 0.88, "K": 0.86, "Pu": 2.06, "Cl": -0.78}, "mean_basin_volumes_Å3": {"Rb": 29.8, "K": 21.2, "Pu": 20.4, "Cl": 38.0}}, "structure": {"cell": {"a": 7.639, "b": 8.119, "c": 13.222, "beta": 124.1}, "sites": [["Rb", "4e", 0.2209, 0.0719, 0.7471], ["K", "2a", 0, 0, 0], ["Pu", "2d", 0.5, 0, 0.5], ["Cl", "4e", 0.1565, 0.1844, 0.4467], ["Cl", "4e", 0.2611, 0.7202, 0.4373], ["Cl", "4e", 0.3785, 0.0437, 0.2651]], "relaxed_in": "r²SCAN+U (U = 1 eV on Pu)", "starting_structure": "a calculated one from the Alexandria database"}, "ground_state": {"method": "r²SCAN+U", "program": "our DFT code", "energy_above_hull_meV_per_atom": 15, "magnetic_order": "ferromagnetic", "kind_of_order_is_decided_in_this_method": false}, "notes_on_the_results": {"notes": ["The basins leave out 3% of the cell, where the density is under 0.001 electrons per bohr³.", "The remaining notes are on the crystal's structure and ground state.", "The ground state's moments on plutonium are the spins alone, without the orbital moments that spin–orbit coupling brings. The real moments on plutonium, and their order, may be quite different, or they may vanish.", "The magnetic order is undecided, since the lowest states are too close to rank with confidence. The spins lie 7.6 Å or more apart and hardly couple, so they would be paramagnetic at all but the lowest temperatures."]}, "run_times": {"this_property": ["Our DFT code, r²SCAN+U single point with Bader charges (20 atoms, 72 k-points, spin-polarised): 56 s on 16 vCPUs (AMD EPYC)."]}}